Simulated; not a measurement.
{"what": "Modifying a surface, as before an etch: added HBr, on bare InP(110)", "coverage": "6 HBr molecules in the cell, which is 4.1 per nm², or 1 for each (1×1) cell of the unreconstructed face", "series": "The coverage changes, through 1, 3, 6, 9 and 12 in the cell.", "method": "Plane-wave PAW DFT in our DFT code, with a smooth cutoff centred on 570 eV, a Γ-centred 3×3 mesh, a dipole correction, and Gaussian smearing of 0.02 eV, extrapolated to zero. Slabs and gases were relaxed in r²SCAN+rVV10. RPBE, rev-vdW-DF2 and HSE06 are single points on the r²SCAN+rVV10 structures and lattice, and of those only rev-vdW-DF2 has dispersion. The cell keeps the untreated lattice, so a modified layer can be strained. Energies have no zero-point, thermal or spin–orbit terms, and none is a barrier. Each slab's energy had a search for lower electronic states, spin-polarised ones included (a lighter one in HSE06). Each gas is the lowest of a few shapes, in each functional's own lowest spin, which needn't be the measured ground state.", "starting_surface": "In₃₀P₃₀, over 147.0 Å². The slab was cut from the bulk crystal, with 5 atomic layers and a bare, relaxed back. The lowest 2 are held.", "search": "Basin hopping with short anneals, on the learned potentials PET-MAD-XS and PET-MAD-S (1.6), which have no spin, tried 15,324 structures, with the added atoms on the surface, in its bonds and beneath it. The lowest structures on like materials and with other added elements were also tried here, first on a learned potential. The surface's own atoms could move, but none was added or lost. A structure didn't count if a molecule had come off (but for a hydride that hydrogen bonds hold), if two like added atoms had bonded, if one lay among the held atoms, or if it stood over 6 Å above the starting top. DFT calculated 16 of them and relaxed 2, with PET-MAD-S choosing the optimiser's steps. The lowest in this cell needn't be the real surface's form, nor one that it can reach.", "known_errors": "This kind's check against measurements passed for structures, and missed for energies and levels. In r²SCAN+rVV10, 25 bond lengths of adatoms on metals, Si and Ge were off by a mean 1.3% (0.03 Å), and the commonest site was right in all 30 layers, though for I on Ni(100) the lowest structure was a rebuilt one, and not the measured overlayer. It overbound H, O, Cl and I on metals by a mean 12% of the bond to the free atom (0.41 eV in 14 cases, against a mark of 8%), and by 28% in the four with a halogen. On those 14, rev-vdW-DF2 erred by 12% and RPBE by 5%. They take the lowest calculated coverage, which can be below the measured one. In r²SCAN+rVV10, eight changes of a work function, ionisation energy or electron affinity were off by a mean 38% (0.51 eV, against a mark of 25%), and 11 of 12 measured signs were right. The largest error was 87% (2.6 eV), for O on diamond, where the search found a rebuilt layer that the real surface needn't have. No binding energy was checked on a semiconductor. Against nine measured enthalpies of reactions among main-group gases, the bare electronic energies were off by a mean 2% (0.16 eV) in r²SCAN+rVV10, 8% in RPBE, 5% in rev-vdW-DF2 and 2% in HSE06. Against four of tungsten's fluorides, which also lack spin–orbit coupling, r²SCAN+rVV10 overbound by a mean 7% (0.9 eV). Removal energies haven't been checked against measurements, and aren't etch rates. They can jump by several eV between coverages, with how well the hole heals. Of about 1,600 whose remaining atoms another calculation also reached, a fifth were over 10% lower with the rest in its lowest known form. RPBE's removal energies can be far below the others'. In one test each on Si, TiN and HfO₂, relaxing the slabs in RPBE at its own volume raised them by 1, 5 and 19% (up to 0.65 eV), which closed under a fifth of that difference. A second search, twice as hard and from another seed, ended over 0.05 eV a cell above or below the first in 3 of 78 plain overlayers, and in 33 of 76 rebuilt layers. Those 33 differed by a median 3% of the mean reaction energy (0.04 eV), and four by over 10%. On the same structures and one k-point, VASP differed from our DFT code by a mean 0.7% in both 173 reaction energies (0.01 eV) and 100 removal energies (0.03 eV).", "lowest_structure_in_r²SCAN+rVV10": "The added atoms lie on the surface, and break none of its back bonds. Still whole: 0 of the 6 HBr.", "reaction_energies_eV (negative is downhill)": [{"reaction": "HBr(g) → HBr(surface, split or whole)", "mean_from_the_starting_surface": {"r²SCAN+rVV10": -1.94, "RPBE": -1.27, "rev-vdW-DF2": -1.72, "HSE06": -1.66}, "methods_on_its_sign": "they agree", "mean_from_3_to_6_in_the_cell": {"r²SCAN+rVV10": -2.01, "RPBE": -1.29, "rev-vdW-DF2": -1.76, "HSE06": -1.72}}], "taking_off_an_atom": {"about": "The energy to take one atom of the surface into the gas, alone or with ligands from within 5 Å. PET-MAD-S ranked up to 12 unlike atoms that have enough within that reach, mostly with only their own and the nearest others, and DFT relaxed what the easiest of those left behind. That had no further search, so each value is an upper bound on its reaction's energy in this cell. A lone atom was taken from a modified site. Bonds and moves are net changes, since a like atom can drop into the hole. Only these products were tried.", "from_this_surface": [{"leaves_as": "InBr(g)", "its_unpaired_electrons_in_r²SCAN+rVV10": 0, "energy_eV": {"r²SCAN+rVV10": 3.57, "RPBE": 1.85, "rev-vdW-DF2": 2.77, "HSE06": 3.0}, "methods_on_the_sign": "they agree", "bonds_cut": {"In–P": 3}, "net_bonds_gained_by_the_rest": {"P–P": 1}, "its_ligands": "It had 1 of its 1 ligand already.", "atoms_tried": 2, "largest_move_of_the_rest_Å": 2.26}, {"leaves_as": "InBr₃(g)", "its_unpaired_electrons_in_r²SCAN+rVV10": 0, "energy_eV": {"r²SCAN+rVV10": 4.4, "RPBE": 2.33, "rev-vdW-DF2": 3.76, "HSE06": 3.51}, "methods_on_the_sign": "they agree", "bonds_cut": {"In–P": 3, "In–Br": 2}, "its_ligands": "It had 1 of its 3 ligands, and took 2 from other atoms.", "atoms_tried": 1, "largest_move_of_the_rest_Å": 0.65}, {"leaves_as": "PBr₃(g)", "its_unpaired_electrons_in_r²SCAN+rVV10": 0, "energy_eV": {"r²SCAN+rVV10": 6.27, "RPBE": 3.72, "rev-vdW-DF2": 4.95, "HSE06": 5.43}, "methods_on_the_sign": "they agree", "bonds_cut": {"In–P": 3, "P–H": 1, "In–Br": 3}, "net_bonds_gained_by_the_rest": {"In–H": 2}, "its_ligands": "It had none of its 3 ligands, and took 3 from other atoms.", "atoms_tried": 1, "largest_move_of_the_rest_Å": 2.16}], "from_the_starting_surface": [{"leaves_as": "In(g)", "its_unpaired_electrons_in_r²SCAN+rVV10": 1, "energy_eV": {"r²SCAN+rVV10": 5.54, "RPBE": 4.17, "rev-vdW-DF2": 4.62, "HSE06": 5.3}, "methods_on_the_sign": "they agree", "bonds_cut": {"In–P": 3}, "net_bonds_gained_by_the_rest": {"P–P": 2, "In–P": -2}, "atoms_tried": 2, "largest_move_of_the_rest_Å": 1.55, "with_the_rest_in_its_lowest_known_form": {"about": "Another calculation reached a lower structure of the remaining atoms, by taking InO off the surface with added O (1 in the cell). Getting there from this one may take several hops, which weren't calculated.", "energy_eV": {"r²SCAN+rVV10": 5.02, "RPBE": 3.9, "rev-vdW-DF2": 4.41, "HSE06": 4.75}}}]}, "the_modified_layer": {"about": "All in r²SCAN+rVV10, as means over each group. For the surface's own atoms, two numbers are the values before and after the modification. Bonds are judged by distance. A back bond joins two of the starting surface's atoms, other than H and terminal groups, and counts as broken once it's 25% longer or another atom has gone into it. ICOHP (more negative for a stronger covalent bond, and not a bond energy) and the bond order ICOBI come from our DFT code's own, still provisional projection, and compare only between bonds of the same elements. Bader's charges are left out where their basins are in doubt. Löwdin's depend on the projection, and show only trends.", "added_atoms": [{"atoms": "6 Br, bonded to 1 In", "height_over_those_Å": 1.93, "Bader_charge_e": -0.54, "Löwdin_charge_e": -0.27, "Br–In": {"length_Å": 2.503, "ICOHP_eV": -5.26, "ICOBI": 0.87}}, {"atoms": "6 H, bonded to 1 P", "height_over_those_Å": 1.14, "Bader_charge_e": -0.43, "Löwdin_charge_e": 0.1, "H–P": {"length_Å": 1.414, "ICOHP_eV": -6.5, "ICOBI": 0.94}}], "lowest_and_highest_added_atom_over_the_starting_top_Å": [0.84, 1.75], "mean_distance_to_the_nearest_like_added_atom_Å": {"H": 4.16, "Br": 4.16}, "the_surface's_atoms": [{"atoms": "6 In, bonded to 1 Br of the added atoms", "rise_Å": 0.48, "Bader_charge_e": [0.87, 1.12], "change_of_Löwdin_charge_e": 0.0, "back_bonds_an_atom": {"before": 3.0, "kept": 3.0}, "kept_back_bonds": {"to": "P", "length_Å": [2.512, 2.542], "ICOHP_eV": [-4.89, -4.4], "ICOBI": [0.911, 0.758]}}, {"atoms": "6 P, bonded to 1 H of the added atoms", "rise_Å": -0.29, "Bader_charge_e": [-0.83, -0.14], "change_of_Löwdin_charge_e": 0.21, "back_bonds_an_atom": {"before": 3.0, "kept": 3.0}, "kept_back_bonds": {"to": "In", "length_Å": [2.528, 2.545], "ICOHP_eV": [-4.8, -4.45], "ICOBI": [0.915, 0.766]}}], "broken_back_bonds_in_the_cell": 0}, "levels_eV": {"about": "The edges are the highest filled and lowest empty levels on the mesh, from the vacuum over the top face. The whole slab's are often states of its untreated back, so the upper half's take only levels with a third or more of their weight above about the starting slab's middle, and can jump by 1 eV or more as a level crosses that share. They are a thin slab's, which may be surface states, and aren't the bulk's ionisation energy or electron affinity.", "edges": {"r²SCAN+rVV10": {"before": {"whole_slab": [-5.41, -4.01], "upper_half": [-5.41, -4.01]}, "after": {"whole_slab": [-6.53, -4.95], "upper_half": [-6.53, -4.95]}}, "HSE06": {"before": {"whole_slab": [-5.6, -3.83], "upper_half": [-5.6, -3.83]}, "after": {"whole_slab": [-6.79, -4.83], "upper_half": [-6.79, -4.83]}}}, "rise_of_the_vacuum_level_over_the_held_atoms'_potential": {"r²SCAN+rVV10": 1.07, "RPBE": 1.09, "rev-vdW-DF2": 1.06, "HSE06": 1.15}}, "other_structures": {"others_that_r²SCAN+rVV10_relaxed_to_within_0.01_to_0.2_eV_a_cell": 0, "some_with_other_sites_or_bonds (which needn't be the next lowest)": [{"r²SCAN+rVV10_energy_above_this_one_eV_a_cell": 0.56, "added_atoms": "6 Br bonded to 1 In; 5 H bonded to 1 P; 1 H bonded to 1 P, with at least one of those over 0.6 Å above it. Broken bonds of the surface's own: 0."}]}, "structure": {"about": "Relaxed in r²SCAN+rVV10, in Cartesian Å, and without its 36 deepest atoms.", "cell": [[12.486, 0.0, 0.0], [0.0, 11.772, 0.0], [0.0, 0.0, 28.0]], "added": ["Br 12.48 10.12 12.53", "Br 4.16 10.12 12.53", "Br 8.32 10.12 12.53", "Br 8.32 4.23 12.53", "Br 4.16 4.23 12.53", "Br 12.48 4.23 12.53", "H 2.08 8.12 11.62", "H 10.41 8.12 11.62", "H 6.24 8.12 11.62", "H 2.08 2.23 11.62", "H 6.24 2.23 11.62", "H 10.40 2.23 11.62"], "others": ["In 12.49 11.72 10.60", "In 4.16 11.71 10.60", "In 4.16 5.83 10.60", "In 8.32 5.83 10.60", "In 8.32 11.71 10.60", "In 12.48 5.83 10.60", "P 6.24 7.28 10.49", "P 10.40 7.28 10.49", "P 2.08 7.28 10.49", "P 10.40 1.39 10.49", "P 2.08 1.39 10.49", "P 6.24 1.39 10.49", "P 4.16 4.41 8.48", "P 8.32 4.41 8.48", "P 4.16 10.29 8.48", "P 12.49 10.29 8.48", "P 8.32 10.29 8.48", "P 12.48 4.41 8.48", "In 6.24 2.94 8.45", "In 2.08 2.94 8.45", "In 10.40 2.94 8.45", "In 2.08 8.83 8.45", "In 6.24 8.83 8.45", "In 10.40 8.83 8.45"]}, "beyond_DFT": {"method": "The RPA is exact exchange and the random-phase approximation's correlation on PBEsol's orbitals, in our DFT code, as single points without spin on the r²SCAN+rVV10 structures, and rSE adds renormalised single excitations. The slabs have one shifted k-point, or 2×2 where that needed a large correction, and 10 Å or more of vacuum, and the response a cutoff of 200 eV, with our DFT code's own corrections for the mesh and that cutoff. A 2×2 mesh moved three such energies by at most 2%, and six with large corrections by 1 to 22% (about 0.02 eV at most). 400 eV moved three on Si(100) by about 1%. These values haven't been checked against measurements.", "k_mesh": "1×1", "reaction": "HBr(g) → HBr(surface, split or whole)", "mean_from_the_starting_surface_eV": {"RPA": -1.74, "RPA+rSE": -1.87}}, "run_times": ["r²SCAN+rVV10 relaxation of the starting surface in our DFT code, with other functionals' single points (60 atoms): 1,436 s on 16 vCPUs (AMD EPYC 9755).", "r²SCAN+rVV10 relaxations of a gas in our DFT code, with other functionals' single points, 5 runs (1 to 4 atoms): 99 to 830 s each on 8 vCPUs (AMD EPYC, Intel Xeon).", "relaxations with the treatment undone, on the learned potential PET-MAD-S (1.6): 33 s on 16 vCPUs (AMD EPYC).", "r²SCAN+rVV10 relaxations of the surfaces that products leave behind, in our DFT code, with other functionals' single points (59 atoms): 3,367 s on 16 vCPUs (AMD EPYC).", "HSE06 single points in our DFT code, from r²SCAN+rVV10's states (59 atoms): 3,872 s on 32 vCPUs (AMD EPYC 9755).", "basin hopping on the learned potentials PET-MAD-XS and PET-MAD-S (1.6), 2 runs (72 atoms): 1,149 to 1,899 s each on 16 vCPUs (Intel Xeon).", "r²SCAN+rVV10 relaxations of a coverage's candidates in our DFT code, with other functionals' single points (72 atoms): 4,186 s on 16 vCPUs (Intel Xeon).", "relaxations with a learned potential, and not DFT, 2 runs (72 atoms): 1 to 2 s each on one shared H100.", "r²SCAN+rVV10 relaxations of the surfaces that products leave behind, in our DFT code, with other functionals' single points (70 atoms): 1,927 s on 32 vCPUs (AMD EPYC).", "HSE06 single points in our DFT code, from r²SCAN+rVV10's states (72 atoms): 132 s on one H100.", "a look for atoms to remove, on the learned potential PET-MAD-S (1.6): 30 s on 32 vCPUs (AMD EPYC 9755).", "the RPA on PBEsol's orbitals, in our DFT code, 2 runs (60 to 72 atoms): 58 to 61 s each on one H100.", "the RPA on PBEsol's orbitals, in our DFT code (2 atoms): 13 s on one H200."]}